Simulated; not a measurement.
{"formula": "Nb3W4Mo4", "space_group": "C2/m", "property": "optical response and colour of a metal", "method": {"name": "r²SCAN", "program": "dft", "known_error": "In our tests on 21 metals, its reflectance near 633 nm missed the measured one by 4 percentage points in the median, but by 19 to 28 in copper, TiN and AuAl₂, and in an earlier test by 38 in VN."}, "notes": ["The spectrum is that of independent particles, without local fields or spin–orbit coupling. The free electrons' damping isn't calculated, but taken as 0.1 eV. The transitions between bands are smeared by 0.1 eV, and their lifetimes, which would smooth peaks and dips, are left out.", "A reflectance is a flat surface's at normal incidence, and the colour is that of its mirror reflection in daylight. They and ε are means over polarisations. The film is free-standing and has that mean ε, and the sunlight is AM1.5G. The sphere is far smaller than the wavelength, and a value for a range is a mean over photon energy.", "The lowest plasmon is taken as the first energy at which ε₁ rises through zero with an ε₂ under 2, or under 5 if that zero is sharp. The strongest peak of energy loss can lie far higher. Over 8 eV ε₁ often grazes zero, so the plasmon can be many eV wide, and another zero could have counted. Its energy hasn't been tested against measurement."], "values": {"unscreened_plasma_energy_of_free_electrons_eV": 7.02, "least_unscreened_plasma_energy_over_polarisations_eV": 6.73, "polarisation_of_plasmon_and_onset": "none, as they are those of the mean ε", "lowest_plasmon_eV": 10.84, "interband_onset_eV": null, "reflectance_percent": {"450 nm": 59, "550 nm": 57, "633 nm": 60, "650 nm": 61}, "permittivity_at_633_nm": {"ε1": -3.0, "ε2": 26}, "interband_ε2": {"0.5 eV": 38, "0.75 eV": 31, "1 eV": 39, "1.25 eV": 37, "1.5 eV": 32, "2 eV": 25, "3 eV": 21, "5 eV": 24}, "plasmonic_quality_−ε1/ε2_at_633_nm": 0.12, "colour_CIELAB": {"L*": 80, "a*": 2, "b*": -1, "C*": 2}, "sunlight_absorbed_by_an_opaque_piece_percent": 34, "daylight_through_a_10_nm_film_percent": 17, "width_of_hyperbolic_range_eV": 0.0, "absorption_of_a_small_sphere_in_water_um2_per_um3": {"400 to 700 nm": 11, "700 to 1350 nm": 3.8}, "mean_interband_ε2_from_800_to_2500_nm": 35}, "structure": {"cell": {"a": 28.767, "b": 4.507, "c": 2.768, "beta": 93.77}, "sites": [["Nb", "2a", 0, 0, 0], ["Nb", "4i", 0.3628, 0, 0.905], ["W", "4i", 0.0912, 0, 0.7182], ["W", "4i", 0.272, 0, 0.1868], ["Mo", "4i", 0.1828, 0, 0.4535], ["Mo", "4i", 0.4542, 0, 0.6329]], "relaxed_in": "r²SCAN", "starting_structure": "a calculated one from the Alexandria database"}, "ground_state": {"method": "r²SCAN", "program": "dft", "energy_above_hull_meV_per_atom": 34, "magnetic_order": "none"}, "notes_on_the_results": {"notes": ["The free electrons' plasma energy is 7.02 eV (7.4 at 7° from c, 6.9 along b and 6.7 nearly perpendicular to the bc plane). The mean ε₁ first rises through zero at 2.20 eV, but with an ε₂ of 25 that is too damped to count as a plasmon. The lowest zero that is sharp, or has little loss, is the plasmon at 10.84 eV.", "Up to 8 eV, the mean ε₂ of the transitions between bands has local peaks of 40 at 1.1 eV and 24 at 5.0 eV. It is already over 1 at 0.3 eV, the lowest energy that is looked at, so no onset is given. A clear window, in which it stays under 1 just above the plasmon, is looked for only where the plasmon lies under 5 eV.", "At 633 nm, depending on the polarisation, the reflectance runs from 59 to 61%, a contrast of 2 points.", "The absorption of a small sphere of it in water has no strong, clear peak between 0.5 and 5 eV, but rises to 22 μm² per μm³ by 5 eV. The sphere's plasmon needs ε₁ near −3.5 and a small ε₂.", "From 3.37 eV to 3.63 eV, ε₁ is negative for one polarisation and positive for another, and that is the widest of several such stretches. But to count as hyperbolic it has to be larger in size than ε₂ in both, and no such range is 0.05 eV wide. Within that stretch it comes nearest at 3.44 eV, where ε is −1.0 + 18i nearly perpendicular to the ab plane and 0.93 + 16i along b."]}, "run_times": {"this_property": ["r²SCAN single point with independent-particle optics (11 atoms, 336 k-points, 168-point k-mesh for the optics, 187 bands, k·p interpolation between the k-points): 99 s on 16 vCPUs (AMD EPYC)."]}}